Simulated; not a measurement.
{"formula": "Ag2Zn", "space_group": "I4/mmm", "property": "orbital make-up of the electronic states", "method": {"name": "r²SCAN, with Löwdin's projections of the states", "program": "our DFT code", "known_error": "In our tests on 61 crystals, our DFT code and VASP agreed within 0.05 eV on a centre and 1 point on a share nine times in ten, but another choice of orbitals often changes a share by 10 to 60% of itself, and typically moves a centre by 0.1 eV, or by 0.3 for an early metal's d and 0.7 for a metal's p."}, "notes": ["Our DFT code projects the states on free atoms' orbitals, made orthogonal by Löwdin's method, and our own script averages over energy, so counts and shares are approximate.", "A shell's centre is the mean energy of the middle 80% of its filled states, over all its element's atoms, and its marks are the means around their 10% and 90% points. Its count includes its share of the bonds, so a formally empty shell has one too.", "In our tests against measurement (in arXiv:1505.05245 and arXiv:2007.11150), r²SCAN put the d states of Zn and Cd 1.6 to 3.2 eV too high.", "Energies are from the Fermi level, and states are counted down to −12 eV, or −17 for Zn 3d. A shell may have gaps between its marks, so its centre is a mean and needn't be a level. Weight in a distant band can pull a mark far out, and the centre too.", "Densities of states are of both spins, and are converged to about 5%, except beside narrow peaks and in dips. Those at the Fermi level are averaged over about 0.1 eV, so beside a steep edge they take in its tail."], "caution": "Some of these results are doubtful; see the notes after them.", "structure": {"cell": {"a": 3.135, "c": 9.814}, "sites": [["Ag", "4e", 0, 0, 0.3434], ["Zn", "2a", 0, 0, 0]], "relaxed_in": "r²SCAN", "starting_structure": "a calculated one from the Alexandria database"}, "values": {"filled_shells": {"Ag 4d": {"electrons_per_atom": 9.9, "centre_eV": -5.1, "lower_mark_eV": -6.5, "upper_mark_eV": -4.0}, "Zn 3d": {"electrons_per_atom": 10.0, "centre_eV": -7.8, "lower_mark_eV": -8.0, "upper_mark_eV": -6.9}}, "states_at_the_fermi_level_per_eV_per_atom": 0.25, "mean_states_per_eV_per_atom_in_ranges_from_the_fermi_level": {"−1.5 to 0 eV": 0.27, "−0.3 to 0 eV": 0.26, "0 to 0.3 eV": 0.25, "0 to 1.5 eV": 0.23}, "shares_at_the_fermi_level_percent": {"Ag 4d": 10, "Zn 3d": 1, "the rest": 90}, "states_at_the_fermi_level_per_eV_per_atom_of_its_element": {"Ag 4d": 0.038, "Zn 3d": 0.005}}, "ground_state": {"method": "r²SCAN", "program": "our DFT code", "energy_above_hull_meV_per_atom": 14, "magnetic_order": "none"}, "notes_on_the_results": {"notes": ["Within 1.5 eV of the Fermi level the density of states, per eV and atom and averaged over about 0.1 eV, is highest (0.29) at −1.00 eV. Within 1.5 eV of the Fermi level it is lowest (0.20) at the upper end of that range.", "The rest of the states lies in shells that aren't named, such as most elements' outer s, or in no orbital, as between the atoms. At the Fermi level it is so large that the named shells are a poor description. Most metals' empty p shells aren't projected on, so their neighbours' counts and shares take in part of that weight.", "The remaining notes are on the crystal's structure and ground state.", "The crystal's relaxation began in space group Immm with 3 atoms in the primitive cell, and ended within 0.03 Å of the higher symmetry of space group I4/mmm.", "The crystal lies 14 meV per atom above another structure of this formula, one from Alexandria in space group P-62m."]}, "run_times": {"this_property": ["Our DFT code, r²SCAN single point with density of states (3 atoms, 12×12×12 k-mesh, 22×22×22 k-mesh for the density of states): 20 s on 16 vCPUs (Intel Xeon)."]}}